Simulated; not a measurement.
{"formula": "InSn4Bi", "space_group": "C2/m", "property": "Bader charges", "method": {"name": "r²SCAN, with Bader's analysis of the density", "program": "our DFT code", "known_error": "In our tests on over 100 crystals, our DFT code's and VASP's mean charges of an element differed by 0.01 e in the median, and by about 0.3 e at most, in perchlorates, where our DFT code's match a calculation with all the electrons."}, "notes": ["Sites are numbered by element in the order of the structure's list, and are given only where an element's atoms differ by 0.05 e or more.", "A Bader charge is not an oxidation state: in a salt it's usually smaller, and in an alloy it also counts how the atoms share the space.", "Our own script averages the atoms' charges, and gives any maximum of the density on a bond between two like atoms of a non-metal or metalloid to those atoms.", "Electrons between the atoms, as in an electride, count as an atom's unless the density has a maximum there.", "The values leave out spin–orbit coupling.", "The remaining notes are on the crystal's structure and ground state.", "r²SCAN puts grey tin, the reference for Sn, about 0.1 eV per atom too far below white tin, the metal (against the real difference in Mehl et al., arXiv:2010.07168). So a metal's formation energy can be about 0.1 eV too high for each Sn atom, as our fit to measured intermetallics also finds, with a wide scatter. That changes its energy above the hull only where elemental Sn is a competing phase."], "structure": {"cell": {"a": 8.954, "b": 5.446, "c": 7.004, "beta": 94.39}, "sites": [["In", "2a", 0, 0, 0], ["Sn", "4i", 0.33, 0, 0.3178], ["Sn", "4i", 0.3389, 0, 0.8726], ["Bi", "2c", 0, 0, 0.5]], "relaxed_in": "r²SCAN", "starting_structure": "a calculated one from the Alexandria database"}, "values": {"mean_charges_e": {"In": 0.16, "Sn": 0.0, "Bi": -0.15}, "charges_of_unlike_sites_e": {"Sn1": 0.04, "Sn2": -0.05}, "mean_basin_volumes_Å3": {"In": 24.5, "Sn": 28.3, "Bi": 32.7}}, "ground_state": {"method": "r²SCAN", "program": "our DFT code", "energy_above_hull_meV_per_atom": 219, "magnetic_order": "none"}, "run_times": {"this_property": ["Our DFT code, r²SCAN single point with Bader charges (6 atoms, 576 k-points): 27 s on 4 vCPUs (AMD EPYC)."]}}